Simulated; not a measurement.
{"molecule": "InCl2(NH2)", "what": "The cross section and rate for the ionisation of amidodichloroindium by electrons, with its polarisability, in the gas", "formula": "H2Cl2InN", "ligands": {"NH2": "amido"}, "about": "Each species is calculated as one molecule in vacuum, in its lowest form found. Molecules are chosen to fill series, and some have never been made.", "series": ["The ions of MCl2(NH2), in the gas", "The ions of In(NH2)X2, in the gas", "The ions of InCl2X, in the gas", "The ions of InClₙ(NH2), in the gas", "The ions of InCl₃₋ₙ(NH2)ₙ, in the gas"], "method": {"structure": "The lowest form found of the neutral, a singlet, from starts that the learned potential OrbMol-v2 proposed. It was relaxed in ωB97X-D3(BJ), in PySCF.", "cross_section": "The binary-encounter-Bethe (BEB) model of Kim and Rudd (Phys. Rev. A 50, 3954), a formula with no fitted constant, on the binding and kinetic energies of Hartree–Fock orbitals from PySCF 2.15.1. Those are in def2-TZVP. The level with the largest share (98%) of the orbital that ωB97X-D3(BJ)'s ion lacks is moved to ωB97M-V's vertical ionisation energy, as is any that lies above that, and the others keep Hartree–Fock's energies, which are often too deep. The rates depend strongly on those levels, so they're rougher than the peak. It's the total over all the ions that a collision gives, but leaves out excitation followed by autoionisation. Orbitals of like energies are listed together. Atoms beyond Ne have that basis uncontracted, and SBKJC core potentials, after Huo and Kim (Chem. Phys. Lett. 319, 576). Ionisation from those cores is left out.", "on_G₀W₀'s_levels": "The same sum, on ωB97X-D3(BJ)'s orbitals in that basis, with their binding energies from PySCF's G₀W₀ (density-fitted, by analytic continuation), and with no level moved. Each estimates a band of the photoelectron spectrum, without spin–orbit coupling, though beyond about 20 eV a real band often breaks up into satellites. Levels that DFT puts deeper than 40 eV only keep DFT's energies, and are marked so. A level's make-up is Löwdin's, in the free atoms' orbitals.", "dipole_and_polarisability": "ωB97M-V without its VV10 term, in PySCF, with all electrons in x2c-TZVPPall and diffuse functions. The polarisability is the electronic part alone, from the dipole in small static fields."}, "checks_against_measurements": ["On 13 measured peak cross sections of main-group molecules (etchants, CO2 and halides of Si, Ga, Ge and Sn), BEB on Hartree–Fock's levels is off by a mean of 1.54 Å² (20.6%), and it misses the limits that were set beforehand (20% in values, 50% in their differences, and 85% of those with the right sign). Its mean signed error is -9.8%, and its largest is 3.71 Å². Its differences between related molecules are 38% off, and 10 of the 11 that are clearly not zero have the right sign. On those 13, BEB on G₀W₀'s levels is off by 22.7%, and misses the limits too. On 7 more (alcohols, oxides of nitrogen and C2H2), which are too few to judge, the two are off by 12.5% and 20.6%, or 16.1% and 19.5% with a rough value for SiMe4.", "The rates, and the cross sections away from the peak, aren't checked.", "On 240 measured photoelectron bands up to 20 eV, of 50 small closed-shell molecules with no metal (matched in order), G₀W₀ is off by a mean of 0.24 eV (1.6%) and at most 1.0 eV, which passes the limit of 3% that was set beforehand. On 58 measured first bands of closed shells, many with heavy atoms, G₀W₀ is off by a mean of 0.15 eV (1.3%) and at most 0.5 eV, which passes the limit of 3% that was set beforehand. Radicals' aren't checked.", "On 16 measured polarisabilities (of hydrides, halides, three metallocenes and OsO4), ωB97M-V is off by a mean of 0.31 Å³ (3.6%), which passes the limit of 6% that was set beforehand, as do its trends. It had no case like this one, so this counts as unchecked."], "vertical_ionisation_energy_eV": {"ωB97M-V": 10.24, "PBE0-D3(BJ)": 10.03, "r²SCAN-D4": 9.86, "B2GP-PLYP-D3(BJ)": 10.2, "CCSD(T)": 10.27}, "Hartree–Fock_orbitals_[binding_eV,kinetic_eV,electrons]": [[11.4, 39.7, 2, "moved to the ionisation energy"], [12.4, 24.3, 4], [12.5, 27.9, 2], [12.9, 22.4, 2], [13.3, 25.6, 2], [14.0, 30.6, 2], [16.2, 29.5, 2], [17.9, 35.8, 2], [28.1, 62.8, 4], [28.8, 98.2, 2], [29.5, 122.6, 4], [30.4, 75.5, 4], [31.4, 67.2, 2], [98.9, 89.6, 6], [146.1, 59.7, 2], [423.4, 601.9, 2]], "BEB_cross_section_Å²": {"12 eV": 0.196, "15 eV": 1.58, "20 eV": 4.42, "30 eV": 8.1, "50 eV": 11.4, "70 eV": 12.1, "100 eV": 11.9, "200 eV": 9.59, "500 eV": 5.77, "1000 eV": 3.55}, "its_peak": {"eV": 76, "Å²": 12.1}, "BEB_rate_coefficient_for_Maxwellian_electrons_m³_per_s": {"kT = 2 eV": {"value": 2.2e-16, "with_the_methods'_highest_and_lowest_ionisation_energies": [2.1e-16, 2.4e-16]}, "kT = 3 eV": {"value": 2.1e-15, "with_the_methods'_highest_and_lowest_ionisation_energies": [2.1e-15, 2.2e-15]}, "kT = 5 eV": {"value": 1.5e-14, "with_the_methods'_highest_and_lowest_ionisation_energies": [1.5e-14, 1.5e-14]}, "kT = 10 eV": {"value": 8.2e-14, "with_the_methods'_highest_and_lowest_ionisation_energies": [8.1e-14, 8.3e-14]}}, "on_G₀W₀'s_levels": {"G₀W₀_levels_[binding_eV,kinetic_eV,electrons,make-up]": [[10.4, 40.9, 2, "84% N 2p"], [11.7, 24.7, 4, "99% Cl 3p"], [11.7, 29.1, 2, "86% Cl 3p"], [12.2, 22.4, 2, "85% Cl 3p"], [12.6, 26.4, 2, "90% Cl 3p"], [13.2, 32.3, 2, "49% Cl 3p, 33% N 2p"], [15.3, 28.8, 2, "31% Cl 3p, 30% N 2p"], [16.9, 36.8, 2, "64% N 2p, 32% H 1s"], [24.0, 72.2, 2, "49% In 4d, 44% Cl 3s"], [24.5, 82.2, 2, "56% In 4d, 29% Cl 3s"], [25.2, 98.2, 2, "70% In 4d"], [25.9, 121.0, 4, "100% In 4d"], [26.1, 58.9, 2, "47% Cl 3s, 45% In 4d"], [26.2, 61.6, 2, "48% In 4d, 45% Cl 3s"], [27.3, 64.3, 2, "49% N 2s, 25% In 4d"], [86.5, 89.8, 6, "100% In 4p", "DFT's"], [129.6, 60.4, 2, "99% In 4s", "DFT's"], [392.3, 601.4, 2, "100% N 1s", "DFT's"]], "BEB_cross_section_Å²": {"12 eV": 0.252, "15 eV": 2.09, "20 eV": 5.19, "30 eV": 9.26, "50 eV": 12.7, "70 eV": 13.4, "100 eV": 13.1, "200 eV": 10.5, "500 eV": 6.32, "1000 eV": 3.87}, "its_peak": {"eV": 74, "Å²": 13.5}, "BEB_rate_coefficient_for_Maxwellian_electrons_m³_per_s": {"kT = 2 eV": 2.8e-16, "kT = 3 eV": 2.6e-15, "kT = 5 eV": 1.8e-14, "kT = 10 eV": 9.4e-14}, "agreement": "Its first level, at 10.41 eV, is 2% above ωB97M-V's vertical ionisation energy. Its peak is 11% above that on Hartree–Fock's levels, and its rate at kT = 3 eV is 24% above theirs."}, "in_ωB97M-V": {"dipole_moment_D": 2.75, "mean_polarisability_Å³": 10.7}, "atoms_in_ωB97X-D3(BJ)_Å": "In 0.000 0.000 0.000; Cl 0.362 -2.015 -1.047; Cl 1.661 1.580 -0.179; N -1.728 0.411 0.898; H -1.745 1.161 1.573; H -2.294 -0.364 1.213", "run_times": ["ωB97X-D3(BJ) relaxations of a neutral species, with its vibrations, and its single points in four functionals and with spin–orbit coupling, and its ions at that structure, its Hartree–Fock orbitals and its dipole in small fields, in PySCF (6 atoms): 302 s on 4 vCPUs (AMD EPYC).", "ωB97X-D3(BJ) single points of a neutral and its cation, with the neutral's Hartree–Fock orbitals and G0W0 levels, in PySCF (6 atoms): 29 s on 4 vCPUs (AMD EPYC)."]}